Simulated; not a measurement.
{"defect": "a vacancy of O", "passivant": "2 F", "place": "0.7 Å into the amorphous InGaZnO₄ from interface 2, amorphous InGaZnO₄ over amorphous SiO₂", "stack": "amorphous SiO₂ on amorphous InGaZnO₄", "series": ["the passivants of one O vacancy (at O222, a vacancy of O) in a stack of amorphous SiO₂ on amorphous InGaZnO₄, by the passivant"], "model": "The clean cell has 245 atoms and is 11.0 × 11.0 Å in the plane. It repeats 14 Å of amorphous InGaZnO₄ and 12 Å of amorphous SiO₂, with no vacuum. The periodic stack has 14 Å of amorphous InGaZnO₄ and 12 Å of amorphous SiO₂, with two abrupt interfaces and no hydrogen. Both glasses were melted and quenched together, with walls to keep their cations from mixing, on the learned potential NEP89, and then annealed on the learned potential PET-MAD, while a restraint kept the layers from polarising along the normal. This one was chosen from 8 that r²SCAN relaxed, by their energies, gaps, built-in fields and odd coordinations. r²SCAN aged it by keeping whichever of 644 local disturbances lowered it, and relaxed its atoms and its period at a fixed area. The disorder of so small a cell leaves a built-in field of about 0.6 V/nm in the amorphous SiO₂, in r²SCAN. It is one model of many possible local structures.", "method": "Plane-wave PAW DFT in our DFT code, with waves that fade out about a cutoff of 510 eV and end at 561, the one k-point (¼, ¼, ¼) and 0.01 eV of Gaussian smearing. The meta-GGA r²SCAN and the screened hybrid HSE06 each relaxed all the atoms, at a fixed lattice. The learned potential PET-MAD, which knows no charge, relaxed 50 starts of the bare defect and 56 with the passivant, and proposed their forms. Rough neutral single points, and then the relaxed states' orbitals, suggested which charges could be stable with the Fermi level between about -1.1 and 4.2 eV on HSE06's scale below. No charge past ±4 was tried, nor past ±2 in a cell that differs from the clean one only by an O atom or an added H. r²SCAN relaxed the likeliest forms, and any that were built by rule, with the charge +2, +1 or 0 when bare and 0 with the passivant. In each charge that the bare defect or the passivated one held, it also relaxed any new form among the lowest two that another learned potential found from those forms and 32 or more distortions. For the bare and the passivated defect that search had two rounds, whose starts and forms are counted together, repeats included. The second had more and other distortions, and handed up to twice as many forms to r²SCAN. HSE06 relaxed the lowest of them, and further starts. Each charge's lowest state was then solved again with a free spin and a search for lower electronic states. A charge counts only if it stays at the defect, and its periodic images are removed by this study's own solution of Komsa and Pasquarello's model for layered dielectrics. The single points are only of the charges that HSE06 holds. So small a cell can't show a shallow level. A layer's band edges are calculated apart, in the same functional on a k-mesh, and lined up by the potential at its inner atoms. They are the bulk material's, and lack a thin layer's confinement, though a monolayer's are those of the lone sheet. A crystal's have r²SCAN's shift from spin–orbit coupling, which nothing else has, and a glass's lie in the tails of its bands. No energy has vibrations or temperature.", "known_errors": "Against 10 measured activation energies of H₂'s reaction with dangling bonds and of the H's loss, with zero-point terms, HSE06 was 0.35 eV off on average (16% of their size). That missed our marks, but beat predicting no change between like cases. The others' mean misses were: HISS 0.36 eV (17%), r²SCAN 0.39 eV (18%). At the Si and Ge of a channel, its barriers counted from H₂ in the gas were on average 0.33 eV too low (21%), and its energies to free an H atom 0.48 eV too high (18%). Some of the measured barriers count from H₂ dissolved in the oxide, which could move that first error by 0.1 eV (6%) either way. Those are all in Si, SiGe, SiC or SiO₂, and no other material's, passivant's or step's energy was checked. r²SCAN's anharmonic X–H stretches were on average 2.6% from 12 measured ones, some of them on free surfaces. That failed our check, as it did no better between like cases than predicting no change. Against 10 measured levels of dangling bonds at Si and SiC under SiO₂, HSE06 was 0.58 eV off on average (28% of the gap). That failed our check, as it did no better between like cases than predicting no change. On Si its +1/0 levels were on average 0.31 eV too low (28%), and its 0/−1 levels 0.13 eV too high (12%). On SiC those of a C adatom over a second-layer C, which may not be the measured centre, were 2.01 eV too high (62%). Against 46 measured levels of main-group defects in bulk crystals, placed in the middle of such stacks' channels, HSE06 gave a value for 43, and was 0.13 eV off on average (7% of the gap). That missed our marks, but beat predicting no change between like cases. Against 24 measured levels of transition metals placed likewise, HSE06 was 0.18 eV off on average (13% of the gap). That passed our check. Against 9 measured levels in insulators, which are less surely assigned, HSE06 gave a value for 7, and was 0.54 eV off on average (8% of the insulator's calculated gap), mostly too low. That missed our marks, but beat predicting no change between like cases. Against 36 measured valence offsets at insulators, HSE06 was 0.73 eV off on average (36% of their size), mostly too low. That missed our marks, but beat predicting no change between like cases. HSE06's isotropic hyperfine couplings were a median of 22% from 9 measured ones. That missed our marks, but beat predicting no change between like cases. This stack's HSE06 barrier for holes from amorphous InGaZnO₄ into amorphous SiO₂, as a mean over its interfaces, is 0.81 eV (51%) under one laboratory's measurement. A 4×4 k-mesh moved r²SCAN's formation energies of seven defects by up to 0.03 eV (about 1%) in a stack on Si that is 12 Å wide, and a Si vacancy's by 0.18 eV (about 5%) in one of 11 Å. The search for forms had one round unless the method says two, and it can miss a lower one, above all in a glass. After one round, a harder search put some charge over 0.1 eV lower in r²SCAN in 18 of 70 random defects, by 0.55 eV on average (19% of those formation energies) and up to 1.3. After two, a third round did so in 8 of 50 others, by 0.47 eV on average (23% of those formation energies) and up to 1.0. A state with fewer than two unpaired electrons had our DFT code's light search for lower electronic states, and its standard one lowered none of 180 such states. In 139 defects, VASP's r²SCAN levels on the same structures differed by 0.02 eV on average (0.8% of the first layer's HSE06 gap). In 73 cases drawn at random, a wider search from another seed found a passivated form over 0.1 eV lower in r²SCAN for 21, by up to 3.44 eV (74% of its binding energy). In 69 cases, VASP's r²SCAN binding energy on the same structures differed by 0.03 eV on average (0.5%).", "notes": ["The lone interstitial: In HSE06's charge −1 it brings the new bonds In21–O82 and Si166–F246. Charge +1 is lower in part of the gap, with holes in a new bond between two of the stack's anions beside the F.", "Bare: In charge +1 the atoms ended in different forms in HSE06 and r²SCAN, so part of their difference is one of structure.", "Bare: No vacancy was annealed. An ionic glass can close up around an ionised one, so charge +2 may reach lower forms, which would raise its levels. In two bulk cells of amorphous IGZO, anneals gained 0.5 to 0.9 eV, though much of that may have been the glass's own ageing.", "Bare: A level within about 1 eV of an edge of amorphous InGaZnO₄ may be that of a carrier which the glass traps by itself, beside the defect.", "Bare: At a level outside the gap of amorphous InGaZnO₄, one of the two charges would in time give its carrier to those bands. It stays at the defect here, since this thin cell's gap is wider or its own atoms hold it.", "With the passivant: No other charge was run, as no form had an orbital at the defect that could take one in that range. This cell can't show a shallow level.", "With the passivant: The defect may have further levels in its own layer's wider gap, since a charge whose orbital lies in the bands of amorphous InGaZnO₄ can't be kept on it here.", "With the passivant: In charge 0 it lies 0.6 Å into the amorphous SiO₂ from interface 2, amorphous InGaZnO₄ over amorphous SiO₂."], "conventions": "Edges, levels and orbitals count from each functional's own valence edge of amorphous InGaZnO₄, where that layer comes nearest to the bare defect, though a lone interstitial inside that layer counts from the edge at its own place. A built-in field makes that edge vary with depth, which moves any energy that changes the charge. A binding energy is what it takes to remove the passivant, and a reaction energy is negative where passivation gives energy off. An energy at an edge or at mid-gap has the Fermi level there in amorphous InGaZnO₄, and each defect in its lowest held charge. Atoms keep their numbers in the clean stack, added ones follow those, and z runs across the layers. Each near atom is at its periodic image nearest the defect, so a bond may cross the cell's edge. An IAO charge is an atom's charge in our DFT code's intrinsic atomic orbitals.", "band_edges_eV": {"HSE06": {"amorphous InGaZnO₄": {"valence": 0.0, "conduction": 2.62}, "amorphous SiO₂": {"valence": -1.16, "conduction": 6.31}}, "HISS": {"amorphous InGaZnO₄": {"valence": 0.0, "conduction": 3.55}, "amorphous SiO₂": {"valence": -1.32, "conduction": 7.22}}, "TASK": {"amorphous InGaZnO₄": {"valence": 0.0, "conduction": 2.47}, "amorphous SiO₂": {"valence": -1.38, "conduction": 7.12}}, "r²SCAN": {"amorphous InGaZnO₄": {"valence": 0.0, "conduction": 1.51}, "amorphous SiO₂": {"valence": -1.17, "conduction": 5.19}}}, "binding_energy_eV": {"against 2 free F atoms": {"with both in charge 0": {"HSE06": 10.37, "HISS": 10.85, "r²SCAN": 10.77}, "at the valence edge": {"HSE06": 3.95, "HISS": 2.96, "r²SCAN": 6.24}, "at mid-gap": {"HSE06": 6.57, "HISS": 6.52, "r²SCAN": 7.75}, "at the conduction edge": {"HSE06": 9.2, "HISS": 10.07, "r²SCAN": 9.26}}, "against 2 separate atoms of interstitial F, as found at one place 3.8 Å into the amorphous SiO₂": {"at the valence edge, with that as the fluoride ion": {"HSE06": 3.68, "r²SCAN": 3.54}, "at mid-gap, with that as the fluoride ion": {"HSE06": 3.68, "r²SCAN": 3.54}, "at the conduction edge, with that as the fluoride ion": {"HSE06": 3.68, "r²SCAN": 3.54}, "at the valence edge, with that in its lowest charge, which in HSE06 is +1": {"r²SCAN": 3.54}}}, "reaction_energy_at_mid-gap_eV": {"exchanging atoms with F₂ molecules": {"HSE06": -5.02, "HISS": -5.22, "r²SCAN": -6.04}}, "effect on the gap of amorphous InGaZnO₄": {"bare, it has the charge +2 across the gap, as a fixed charge or an ionised donor; with the passivant, it is neutral across the gap": ["HSE06", "HISS", "r²SCAN"]}, "lowest_held_charges_as_the_Fermi_level_rises_through_that_gap": {"bare": {"HSE06": ["+2"], "HISS": ["+2"], "TASK": ["+2"], "r²SCAN": ["+2"]}, "passivated": {"HSE06": ["0"], "HISS": ["0"], "r²SCAN": ["0"]}}, "charge_transition_levels_eV": {"bare": {"+2/+1, which are never the lowest together in HSE06": {"HSE06": 3.46, "HISS": 4.19, "TASK": 2.81, "r²SCAN": 3.74}, "+2/0": {"HSE06": 3.21, "HISS": 3.94, "TASK": 2.49, "r²SCAN": 2.26}, "+1/0, which are never the lowest together in HSE06": {"HSE06": 2.96, "HISS": 3.69, "TASK": 2.17, "r²SCAN": 0.78}}, "passivated": "No deep level was found."}, "agreement_of_the_functionals": {"spread_of_the_binding_energy_at_mid-gap": "1.23 eV, or 19% of HSE06's binding energy", "all_give_the_reaction_with_the_elements_one_sign": true, "all_give_one_effect_on_the_gap": true}, "bare_at_mid-gap_in_HSE06": [{"charge": "+2", "net_spin_moment_mu_B": 0, "atoms": [{"atom": "Si152", "bonds_angstrom": {"O217": 1.61, "O118": 1.64, "O99": 1.661, "O90": 1.699}, "bond_angles_degrees": [97.2, 100.8, 102.8, 107.8, 124.0, 126.1], "iao_charge": 1.82, "iao_charge_in_the_clean_stack": 1.81}, {"atom": "Zn59", "bonds_angstrom": {"O119": 1.923, "O95": 1.943, "O117": 2.023, "O181": 2.073}, "bond_angles_degrees": [85.2, 95.3, 111.6, 111.9, 115.6, 128.5], "iao_charge": 1.5, "iao_charge_in_the_clean_stack": 1.54}, {"atom": "In29", "bonds_angstrom": {"O213": 1.974, "O218": 2.054, "O119": 2.179, "O122": 2.224, "O115": 2.251}, "iao_charge": 1.31, "iao_charge_in_the_clean_stack": 1.27}, {"atom": "Ga17", "bonds_angstrom": {"O108": 1.811, "O189": 1.82, "O140": 1.83, "O114": 1.864}, "bond_angles_degrees": [95.9, 99.3, 112.1, 114.1, 114.3, 118.1], "iao_charge": 1.07, "iao_charge_in_the_clean_stack": 1.08}, {"atom": "O181", "bonds_angstrom": {"Zn57": 1.919, "Zn55": 1.95, "Ga2": 1.957, "Zn59": 2.073}, "bond_angles_degrees": [91.1, 95.2, 111.5, 114.2, 114.7, 124.1], "iao_charge": -1.19, "iao_charge_in_the_clean_stack": -1.08}, {"atom": "In39", "bonds_angstrom": {"O92": 2.03, "O117": 2.047, "O228": 2.078, "O180": 2.083}, "bond_angles_degrees": [79.1, 106.2, 109.9, 111.6, 120.3, 126.8], "iao_charge": 1.29, "iao_charge_in_the_clean_stack": 1.26}, {"atom": "O90", "bonds_angstrom": {"Si155": 1.664, "Si152": 1.699}, "bond_angles_degrees": [123.4], "iao_charge": -0.92, "iao_charge_in_the_clean_stack": -0.99}], "distances_across_the_defect_angstrom": {"Zn59–In29": 3.46, "Si152–In29": 3.96, "Si152–Zn59": 4.46}, "new_bonds_angstrom": {"Zn55–O189": 2.14, "Zn59–O181": 2.07, "O90–Si152": 1.7}, "broken_bonds_angstrom": {"Ga17–O181": 2.98, "In39–O90": 3.52, "Zn59–O90": 3.67}, "largest_move_of_a_host_atom_angstrom": {"within 5 Å": 1.19, "beyond": 0.91}, "included_correction_for_periodic_images_eV": 0.05}], "passivated_in_HSE06": [{"charge": "0", "net_spin_moment_mu_B": 0, "atoms": [{"atom": "F246", "bonds_angstrom": {"Zn59": 2.013, "In29": 2.078}, "bond_angles_degrees": [129.3], "iao_charge": -0.64}, {"atom": "F247", "bonds_angstrom": {"Si152": 1.574}, "iao_charge": -0.54}, {"atom": "Si152", "bonds_angstrom": {"F247": 1.574, "O99": 1.628, "O118": 1.63, "O217": 1.637}, "bond_angles_degrees": [104.0, 107.1, 107.3, 107.7, 112.1, 118.1], "iao_charge": 1.9, "iao_charge_in_the_clean_stack": 1.81}, {"atom": "Zn59", "bonds_angstrom": {"O119": 1.9, "F246": 2.013, "O90": 2.117, "O95": 2.151}, "bond_angles_degrees": [86.1, 92.2, 106.9, 108.2, 117.8, 132.3], "iao_charge": 1.54, "iao_charge_in_the_clean_stack": 1.54}, {"atom": "In29", "bonds_angstrom": {"O213": 2.055, "O218": 2.065, "F246": 2.078, "O115": 2.161, "O211": 2.17}, "iao_charge": 1.35, "iao_charge_in_the_clean_stack": 1.27}, {"atom": "Ga6", "bonds_angstrom": {"O201": 1.891, "O204": 1.912, "O198": 1.924, "O115": 1.966}, "bond_angles_degrees": [88.7, 92.9, 97.1, 101.1, 104.1, 163.0], "iao_charge": 1.1, "iao_charge_in_the_clean_stack": 1.11}, {"atom": "O81", "bonds_angstrom": {"Si156": 1.602, "In23": 2.076}, "bond_angles_degrees": [118.9], "iao_charge": -0.9}, {"atom": "O119", "bonds_angstrom": {"Ga10": 1.799, "Zn59": 1.9, "In35": 2.329}, "bond_angles_degrees": [86.9, 125.3, 143.7], "iao_charge": -0.99, "iao_charge_in_the_clean_stack": -0.95}], "distances_across_the_defect_angstrom": {"Zn59–In29": 3.7, "Si152–In29": 4.09, "Si152–Zn59": 4.3}, "new_bonds_angstrom": {"In29–O211": 2.17, "In29–F246": 2.08, "Zn59–F246": 2.01, "Si152–F247": 1.57}, "broken_bonds_angstrom": {"Ga6–O81": 2.53, "In29–O119": 3.98, "In29–O122": 3.54, "Zn59–O117": 2.47}, "largest_move_of_a_host_atom_angstrom": {"within 5 Å": 1.38, "beyond": 0.18}, "included_correction_for_periodic_images_eV": -0.01, "near_atoms_angstrom": {"Si152": [0.09, -0.07, -1.35], "F246": [-0.17, 0.06, 1.54], "O99": [-1.46, 0.13, -0.89], "O118": [0.76, -1.39, -0.66], "O217": [0.84, 1.37, -1.16], "F247": [0.09, -0.4, -2.89], "Si153": [0.96, -2.79, 0.14], "In29": [-1.38, -1.5, 2.19], "O90": [2.38, 1.55, 1.17], "Zn59": [0.84, 1.43, 2.61], "O213": [-0.16, -2.9, 1.32], "O211": [-3.29, -1.64, 1.17], "O95": [-1.05, 2.45, 2.79], "O126": [-0.25, 2.64, -3.07], "O218": [-1.76, -0.28, 3.82], "Ga15": [-2.43, 1.39, 3.49], "O119": [1.25, 0.63, 4.29], "O110": [2.84, 0.84, -3.7], "O115": [-1.39, -3.05, 3.7], "Si156": [-3.87, -3.11, 0.73], "Si173": [-0.35, 2.45, -4.66], "O198": [-0.5, 5.19, 1.17], "O113": [0.06, -3.61, -4.01], "Ga6": [-0.94, -4.64, 2.63], "O96": [-1.46, 1.37, -5.05], "O81": [-3.28, -4.16, 1.79], "In35": [2.96, -0.9, 4.67], "O84": [1.02, 1.9, -5.27], "Ga10": [0.53, 0.07, 5.84], "O201": [0.74, -4.69, 3.49], "O204": [-2.04, 5.22, 3.7], "In23": [-4.53, 5.37, 2.54]}}], "higher_forms_with_the_passivant": {"charge 0": {"HSE06": [{"eV_higher": 0.04, "net_spin_moment_mu_B": 0, "new_bonds_angstrom": {"In29–F246": 2.06, "Zn59–F246": 2.0, "Si152–F247": 1.58}}], "r²SCAN": [{"eV_higher": 0.03, "net_spin_moment_mu_B": 0, "new_bonds_angstrom": {"In29–F246": 2.07, "Zn59–F246": 2.01, "Si152–F247": 1.58}}, {"eV_higher": 0.12, "net_spin_moment_mu_B": 0, "new_bonds_angstrom": {"In39–F247": 2.22, "Zn51–O92": 2.08, "Zn59–F247": 2.01, "Si152–F246": 1.64}, "broken_bonds_angstrom": {"Ga6–O201": 3.01, "Ga12–O111": 2.99, "In33–O115": 2.65, "In35–O119": 2.81, "Zn51–O122": 2.87}}, {"eV_higher": 0.24, "net_spin_moment_mu_B": 0, "new_bonds_angstrom": {"Ga8–F247": 1.99, "In29–F247": 2.28, "Zn51–O92": 2.14, "Si152–F246": 1.64}, "broken_bonds_angstrom": {"Ga6–O201": 3.05, "Ga12–O111": 3.03, "Zn51–O122": 2.79}}, {"eV_higher": 0.38, "net_spin_moment_mu_B": 0, "new_bonds_angstrom": {"Ga15–F246": 2.17, "In29–O211": 2.16, "In29–F246": 2.09, "Si152–F247": 1.57}, "broken_bonds_angstrom": {"In29–O119": 3.85, "In29–O122": 3.58}}, {"eV_higher": 0.59, "net_spin_moment_mu_B": 0, "new_bonds_angstrom": {"Ga10–O218": 2.07, "Ga15–F247": 2.03, "In29–F247": 2.14, "Si152–F246": 1.63}}]}}, "run_times": ["r²SCAN relaxation in our DFT code, 62 runs (244 to 246 atoms): 80 to 1,018 s each on 16 vCPUs (AMD EPYC, AMD EPYC 9755, AMD EPYC 9R45, Intel Xeon, Intel Xeon 6975P-C).", "search of the defect's forms with the learned potential PET-MAD, 6 runs (244 to 246 atoms): 204 to 590 s each on 16 vCPUs (AMD EPYC, Intel Xeon).", "r²SCAN single point with a search for lower states in our DFT code, 10 runs (244 to 246 atoms): 123 to 272 s each on 16 vCPUs (AMD EPYC, Intel Xeon).", "r²SCAN rough single points on the proposed forms in our DFT code, 13 runs (244 to 246 atoms): 39 to 169 s each on 16 vCPUs (AMD EPYC).", "relaxations with a learned potential, and not DFT, 13 runs (244 to 246 atoms): 7 to 21 s each on one shared H100.", "HSE06 relaxation in our DFT code, 5 runs (244 to 246 atoms): 18 to 33 s each on one H200.", "HSE06 single point with a search for lower states in our DFT code, 6 runs (244 to 246 atoms): 33 to 50 s each on one H200.", "HSE06 relaxation in our DFT code, 4 runs (244 to 246 atoms): 298 to 1,565 s each on 16 vCPUs (AMD EPYC, Intel Xeon).", "HSE06 relaxation in our DFT code, 3 runs (244 to 246 atoms): 17 to 69 s each on one H100.", "HSE06 single point with a search for lower states in our DFT code, 2 runs (244 to 246 atoms): 713 to 916 s each on 32 vCPUs (AMD EPYC, Intel Xeon).", "HISS single point with a search for lower states in our DFT code, 2 runs (244 atoms): 56 to 62 s each on one H100.", "HISS single point with a search for lower states in our DFT code, 2 runs (244 to 245 atoms): 61 s each on one H200.", "TASK single point with a search for lower states in our DFT code, 4 runs (244 to 245 atoms): 119 to 270 s each on 16 vCPUs (AMD EPYC).", "HISS single point with a search for lower states in our DFT code (246 atoms): 1,383 s on 32 vCPUs (Intel Xeon)."]}